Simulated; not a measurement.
{"formula": "TlFeI3", "space_group": "Pnma", "property": "electric field gradients and quadrupole couplings", "method": {"name": "r²SCAN+U+rVV10 (U = 2.5 eV on Fe)", "program": "dft", "known_error": "In our tests on 74 crystals, none a known magnet or with a U, 83 quadrupole couplings lay typically 10% from the measured ones, but small ones can be far off, and in four salts with nearly degenerate d orbitals Fe's Mössbauer splittings were mostly 1.6 to 3 times too large."}, "notes": ["The gradients are for atoms at rest. Vzz is the tensor's principal value of largest size. A coupling is the size of eQVzz/h, for the isotope's tabulated quadrupole moment Q (Stone, IAEA, INDC(NDS)-0833, 2021). A site's number counts its element's sites in the structure's order.", "Spin–orbit coupling is left out, which can move the gradients at and beside Tl and I. In our tests it moved some heavy elements' by next to nothing, and Bi's in Bi₂Se₃ by over half.", "We haven't compared a gradient at Tl with measurement, so the known error doesn't cover it.", "The gradients are those of the magnetic state, whose order, uneven filling of the orbitals or slight distortion can give a site a gradient or an asymmetry that the structure's symmetry forbids. Where it makes a site's atoms differ, the largest is given. An NQR line leaves out the hyperfine field of that order, which would split it.", "The remaining notes are on the crystal's structure and ground state.", "In our tests on five chlorides and bromides, the gap in r²SCAN with a U was up to 1.5 eV too narrow.", "With spin–orbit coupling a gap in r²SCAN+U+rVV10 is usually too narrow, so it needn't be nearer the real one than the gap without.", "r²SCAN+U+rVV10 can choose the wrong magnetic order, or give one to a crystal that really has none."], "caution": "Some of these results are doubtful; see the notes after them.", "structure": {"cell": {"a": 9.966, "b": 4.266, "c": 15.858}, "sites": [["Tl", "4c", 0.0512, 0.25, 0.1715], ["Fe", "4c", 0.3392, 0.25, 0.947], ["I", "4c", 0.223, 0.25, 0.7895], ["I", "4c", 0.3286, 0.25, 0.507], ["I", "4c", 0.4767, 0.25, 0.104]], "relaxed_in": "r²SCAN+U+rVV10 (U = 2.5 eV on Fe)", "starting_structure": "a measured one from the Crystallography Open Database"}, "values": {"sites": {"Tl": {"Vzz_1e21_V_per_m2": -2.1, "asymmetry": 0.31}, "Fe": {"Vzz_1e21_V_per_m2": 17.1, "asymmetry": 0.05}, "I1": {"Vzz_1e21_V_per_m2": -17.0, "asymmetry": 0.84, "Vzz_axis": "along b", "isotope": "127I", "quadrupole_coupling_size_MHz": 283, "highest_NQR_line_MHz": 76.8}, "I2": {"Vzz_1e21_V_per_m2": -17.8, "asymmetry": 0.5, "Vzz_axis": "at 79° to its shortest bond (to Fe)", "isotope": "127I", "quadrupole_coupling_size_MHz": 296, "highest_NQR_line_MHz": 85.0}, "I3": {"Vzz_1e21_V_per_m2": -9.74, "asymmetry": 0.88, "Vzz_axis": "at 85° to its shortest bond (to Fe)", "isotope": "127I", "quadrupole_coupling_size_MHz": 162, "highest_NQR_line_MHz": 43.7}}}, "ground_state": {"method": "r²SCAN+U+rVV10", "program": "dft", "energy_above_hull_meV_per_atom": 0, "magnetic_order": "antiferromagnetic"}, "notes_on_the_results": {"notes": ["By Löwdin's projections, I1's p orbital along the axis of Vzz holds 1.83 electrons, and the two across it 1.75 each on average; I2's p orbital along the axis of Vzz holds 1.85 electrons, and the two across it 1.78 each on average; I3's p orbital along the axis of Vzz holds 1.85 electrons, and the two across it 1.80 each on average. These counts move charge from anions to cations, so they compare only between sites with like neighbours, and to about 0.03 electron. In our tests an imbalance of under 0.2 electron followed the gradient poorly.", "Where the asymmetry is near 1, Vzz's sign and axis say little.", "The remaining notes are on the crystal's structure and ground state.", "The electrons with a U may settle in several states, and this is the lowest that a search found in this cell.", "The ground state's band edges weren't searched for again with spin–orbit coupling, so its gap with that may be too wide."]}, "run_times": {"this_property": ["r²SCAN+U+rVV10 single point with electric field gradients (20 atoms, 60 k-points, spin-polarised): 55 s on 16 vCPUs (AMD EPYC).", "r²SCAN+U+rVV10 single point (20 atoms, 60 k-points, spin-polarised): 1.7 min on 16 vCPUs (AMD EPYC).", "Together these used 42 vCPU-minutes."]}}